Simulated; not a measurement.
{"material": "amorphous Si₆₆B₂₅Zr₉ oxynitride with 17% N", "family": "silicate glasses and oxynitrides", "design": {"base": "Si", "second": "Zr", "second_percent": 9, "third": "B", "third_percent": 25, "fourth": null, "fourth_percent": 0, "nitrogen": 17}, "nominal_atomic_percent": {"B": 9.16, "N": 10.77, "O": 52.58, "Si": 24.19, "Zr": 3.3}, "method": "One cell of this glass, which learned potentials quenched from the melt and DFT then relaxed. One cell's values scatter about the glass's. Springs kept the hot anions from pairing. So fast a quench leaves more disorder than a real glass has, and the composition may really crystallise or unmix. VASP then calculated the cells in r²SCAN+rVV10 at one k-point, without spin. A cell counts as relaxed if no force is over 0.15 eV/Å. A learned potential proposes how the ions follow a strain or a field, and directions in which it slides are pinned. That can leave one cell's modulus a fifth too high. The moduli are Voigt's averages, an upper bound. Neighbours are counted within 1.32 times the cation's usual distance to its three nearest anions, and their means are over the cations. The mean bond length averages each kind of bond's median. The formation energy is from the elements' crystals and molecules, whose runs had their own cutoff and k-meshes, with no correction. The electrons' responses are plain r²SCAN's. The spectrum is of independent electrons on a finer mesh, with the empty bands raised by HSE06's shift. Tauc's line is fitted where α is 30,000 to 200,000 per cm, and no gap is given where it ends well below the cells' lowest transitions. The index is at 633 nm, from ε∞ in a finite field, with that spectrum's dispersion.", "check_against_measurements": {"summary": "Against measurements on dense films and bulk glasses of oxides and oxynitrides, this method's mean error, and its root-mean-square error in a change, were: density 1% low and 5% (45 cases); Young's modulus 18% low and 21% (29 cases); index 1% high and 3% (34 cases); dielectric constant κ 3% low and 37% (76 cases); Tauc gap 13% low and 23% (31 cases, and 1 with no value). Over amorphous materials of all sorts, they were 1% high and 2% for 50 bond lengths, and 1% high and 13% for 53 coordination numbers. No formation energy or thermal conductivity was compared.", "properties": {"density": {"bar": "met", "least_change_taken_as_resolved": "12%"}, "Young's modulus": {"bar": "missed, with an error in a change of 21% (23% among films), against a bar of 11% and 64% for predicting no change", "least_change_taken_as_resolved": "26%"}, "refractive index": {"bar": "missed, with an error in a change of 4.1% among films, against a bar of 3.5% and 19% for predicting no change", "least_change_taken_as_resolved": "7%"}, "dielectric constant κ": {"bar": "missed, with an error in a change of 37% (45% among films), against a bar of 15% and 90% for predicting no change", "least_change_taken_as_resolved": "57%"}, "Tauc gap": {"bar": "missed, with an error in a change of 23%, against a bar of 9% and 39% for predicting no change", "least_change_taken_as_resolved": "26%"}, "mean bond length": {"bar": "missed, with an error in a change of 2.7% among films, against a bar of 2% and 22% for predicting no change", "least_change_taken_as_resolved": "4%"}, "mean coordination number": {"bar": "missed, with an error in a change of 13% (15% among films), against a bar of 10% and 69% for predicting no change", "least_change_taken_as_resolved": "17%"}}}, "caution": "Some of these results are doubtful; see the notes after them.", "atoms_in_the_cell": {"B": 9, "N": 11, "O": 53, "Si": 25, "Zr": 3}, "density_g_per_cm3": 2.686, "youngs_modulus_gpa": 94.969, "mean_coordination": 3.919, "mean_bond_length_angstrom": 1.652, "formation_energy_ev_per_atom": -2.559, "static_dielectric_constant": 5.351, "refractive_index": 1.644, "bulk_modulus_gpa": 60.107, "shear_modulus_gpa": 38.397, "electronic_dielectric_constant": 2.653, "hse06_gap_between_levels_at_gamma_ev": 5.286, "failures": [], "structure_from_the_learned_potential": {"cubic_cell_side_angstrom": 10.894, "positions_angstrom": {"B": [[1.878, 5.608, 8.68], [0.309, 3.763, 7.843], [1.669, 7.867, 7.448], [1.001, 4.506, 9.973], [10.441, 8.97, 6.204], [5.924, 4.608, 0.509], [7.646, 2.242, 4.385], [6.475, 9.188, 1.621], [6.828, 9.351, 9.049]], "N": [[10.539, 10.326, 5.706], [1.544, 9.826, 10.352], [1.911, 5.642, 10.183], [10.736, 4.097, 10.736], [1.088, 0.169, 7.897], [1.384, 4.204, 8.61], [8.861, 1.986, 5.147], [7.448, 2.947, 3.128], [10.131, 2.651, 2.015], [1.805, 6.454, 7.554], [6.638, 3.801, 7.439]], "O": [[7.453, 6.472, 7.503], [5.483, 8.295, 1.341], [1.645, 9.268, 2.295], [4.962, 3.921, 3.763], [4.105, 8.249, 5.372], [1.202, 1.79, 5.97], [3.679, 0.222, 8.874], [5.5, 5.915, 5.884], [2.475, 8.807, 8.046], [9.168, 0.8, 7.43], [8.135, 3.938, 0.731], [5.907, 1.023, 7.431], [6.062, 10.355, 9.519], [9.198, 8.33, 6.413], [2.322, 10.236, 5.408], [0.878, 0.653, 1.271], [10.552, 2.58, 8.187], [9.967, 9.208, 0.593], [8.271, 3.266, 9.236], [0.917, 7.043, 1.395], [6.047, 5.786, 1.182], [4.095, 9.952, 3.349], [5.674, 2.107, 9.595], [2.667, 2.67, 3.933], [4.251, 2.564, 5.966], [1.231, 7.048, 4.038], [8.967, 5.782, 9.783], [2.975, 4.86, 5.338], [9.418, 0.026, 2.479], [4.795, 10.807, 5.606], [5.171, 6.825, 3.456], [4.937, 1.554, 2.717], [7.747, 8.826, 1.97], [10.518, 4.512, 6.926], [10.136, 8.407, 3.022], [6.107, 10.5, 1.669], [7.131, 9.175, 7.687], [0.522, 3.973, 4.573], [7.388, 8.454, 9.889], [3.523, 6.489, 1.409], [0.659, 8.217, 6.506], [6.469, 1.794, 4.924], [10.274, 8.627, 8.993], [6.724, 8.095, 5.198], [3.456, 10.88, 1.085], [8.045, 4.762, 5.636], [7.881, 10.366, 5.452], [9.728, 4.961, 2.372], [5.539, 3.484, 1.179], [10.134, 0.305, 9.805], [1.584, 4.622, 1.764], [6.066, 4.613, 10.04], [0.527, 1.228, 3.727]], "Si": [[6.545, 3.407, 9.069], [10.701, 9.672, 10.141], [10.523, 0.947, 8.386], [3.793, 9.785, 4.92], [5.731, 2.966, 2.695], [9.128, 0.44, 5.803], [1.929, 10.324, 1.07], [5.041, 6.834, 1.856], [2.064, 5.999, 0.934], [6.816, 5.28, 6.607], [0.05, 4.126, 1.576], [1.162, 2.498, 4.493], [9.063, 4.27, 10.325], [5.341, 1.372, 5.975], [8.727, 3.618, 2.228], [1.164, 0.166, 6.159], [5.342, 7.249, 4.985], [10.638, 1.097, 2.326], [3.746, 3.556, 4.765], [7.66, 8.942, 6.167], [5.253, 0.704, 8.874], [9.265, 9.357, 2.034], [4.64, 0.066, 2.195], [0.783, 7.932, 2.744], [2.283, 10.23, 8.84]], "Zr": [[8.638, 7.404, 8.771], [8.72, 3.317, 6.821], [1.204, 5.663, 5.5]]}}, "structure_relaxed_by_dft": {"cubic_cell_side_angstrom": 10.866, "positions_angstrom": {"B": [[1.904, 5.584, 8.655], [0.331, 3.746, 7.82], [1.665, 7.837, 7.427], [1.016, 4.484, 9.937], [10.41, 8.941, 6.183], [5.913, 4.616, 0.506], [7.624, 2.247, 4.373], [6.46, 9.177, 1.615], [6.817, 9.315, 9.04]], "N": [[10.509, 10.295, 5.687], [1.541, 9.794, 10.326], [1.923, 5.626, 10.155], [10.724, 4.073, 10.702], [1.084, 0.174, 7.881], [1.42, 4.171, 8.579], [8.84, 1.986, 5.125], [7.42, 2.958, 3.119], [10.099, 2.654, 2.007], [1.807, 6.429, 7.531], [6.62, 3.789, 7.426]], "O": [[7.422, 6.464, 7.461], [5.456, 8.299, 1.322], [1.651, 9.249, 2.287], [4.937, 3.924, 3.775], [4.072, 8.218, 5.363], [1.159, 1.804, 5.967], [3.674, 0.212, 8.851], [5.468, 5.884, 5.869], [2.474, 8.786, 8.009], [9.152, 0.815, 7.407], [8.112, 3.941, 0.716], [5.916, 1.02, 7.433], [6.055, 10.32, 9.517], [9.161, 8.302, 6.405], [2.315, 10.23, 5.393], [0.876, 0.659, 1.262], [10.521, 2.586, 8.207], [9.939, 9.167, 0.59], [8.235, 3.209, 9.217], [0.899, 7.029, 1.378], [6.05, 5.796, 1.173], [4.101, 9.937, 3.349], [5.649, 2.099, 9.595], [2.659, 2.645, 3.945], [4.239, 2.548, 5.977], [1.258, 7.042, 4.017], [8.976, 5.721, 9.681], [2.949, 4.841, 5.357], [9.385, 0.027, 2.462], [4.796, 10.763, 5.623], [5.158, 6.815, 3.442], [4.913, 1.565, 2.721], [7.721, 8.795, 1.978], [10.51, 4.492, 6.899], [10.114, 8.391, 3.028], [6.104, 10.495, 1.663], [7.09, 9.152, 7.671], [0.505, 3.974, 4.524], [7.406, 8.414, 9.862], [3.514, 6.491, 1.405], [0.65, 8.179, 6.479], [6.449, 1.796, 4.915], [10.272, 8.605, 8.948], [6.689, 8.073, 5.187], [3.453, 10.866, 1.077], [8.024, 4.722, 5.617], [7.854, 10.34, 5.44], [9.702, 4.969, 2.361], [5.511, 3.503, 1.185], [10.093, 0.299, 9.792], [1.592, 4.612, 1.756], [6.05, 4.615, 10.006], [0.515, 1.221, 3.719]], "Si": [[6.517, 3.392, 9.052], [10.676, 9.638, 10.116], [10.497, 0.953, 8.381], [3.784, 9.761, 4.916], [5.704, 2.978, 2.698], [9.103, 0.442, 5.777], [1.929, 10.305, 1.061], [5.032, 6.836, 1.844], [2.061, 5.993, 0.927], [6.792, 5.254, 6.585], [0.055, 4.124, 1.575], [1.141, 2.5, 4.481], [9.053, 4.227, 10.279], [5.338, 1.362, 5.976], [8.699, 3.625, 2.219], [1.149, 0.175, 6.143], [5.312, 7.223, 4.975], [10.604, 1.1, 2.314], [3.726, 3.545, 4.781], [7.622, 8.917, 6.158], [5.244, 0.695, 8.869], [9.237, 9.326, 2.031], [4.633, 0.08, 2.191], [0.786, 7.915, 2.735], [2.278, 10.198, 8.816]], "Zr": [[8.645, 7.373, 8.712], [8.696, 3.285, 6.824], [1.177, 5.658, 5.491]]}}, "notes_on_the_results": {"known_limit": "Over the 6 cells of amorphous Si₆₆B₂₅Zr₉ oxynitride with 17% N, 5 of the 55 B atoms have only two neighbours. The learned potential's fast quench often leaves such atoms, so boron's coordination here, and the properties that depend on it, needn't be a real glass's."}, "run_times": ["melt and quench on the learned potential PET-MAD-S 1.6 (with VASP's single points, to correct its pressure), 6 runs (98 to 101 atoms): 3,275 to 4,427 s each on 4 vCPUs (Intel Xeon).", "r²SCAN+rVV10 relaxation in VASP, 6 runs (98 to 101 atoms): 229 to 581 s each on 16 vCPUs (AMD EPYC, Intel Xeon).", "r²SCAN response to a field in VASP, 4 runs (98 to 101 atoms): 1,286 to 1,921 s each on 16 vCPUs (AMD EPYC).", "r²SCAN+rVV10 force constants in VASP, 4 runs (98 to 101 atoms): 516 to 944 s each on 16 vCPUs (AMD EPYC).", "r²SCAN+rVV10 elastic constants in VASP, 6 runs (98 to 101 atoms): 660 to 1,327 s each on 16 vCPUs (AMD EPYC, Intel Xeon).", "HSE06 levels in VASP, 4 runs (98 to 101 atoms): 105 to 268 s each on 16 vCPUs (AMD EPYC, Intel Xeon).", "r²SCAN optical spectrum in VASP, 4 runs (98 to 101 atoms): 507 to 776 s each on 16 vCPUs (AMD EPYC, Intel Xeon).", "r²SCAN response to a field in VASP (again, by damped steps, as the Born charges had missed their sum rule), 2 runs (98 to 101 atoms): 1,745 to 2,702 s each on 16 vCPUs (AMD EPYC)."]}